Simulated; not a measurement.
{"formula": "C11H9N5O8", "space_group": "Cc", "property": "spin–orbit splittings at the band edges", "method": {"name": "r²SCAN with spin–orbit coupling", "program": "dft", "known_error": "In our tests on 11 semiconductors with no atom heavier than tellurium, r²SCAN's split-off energies were typically 5% under the measured ones (in Carrier and Wei, arXiv:cond-mat/0403409), while its gaps are usually too narrow, and its spin splittings have had only one test against measurement (Sakano et al., arXiv:1205.3005)."}, "notes": ["The bands, and so the gap, were made self-consistent with spin–orbit coupling, with no atom moved.", "Coordinates of k are in the reciprocal axes of the conventional cell."], "caution": "The crystal's structure or ground state is in some doubt; see the notes after the results.", "values": {"r²SCAN_gap_without_the_coupling_eV": 1.72, "r²SCAN_gap_with_the_coupling_eV": 1.72, "valence_top_at": "Γ", "conduction_bottom_at": "near k = (0.23, 0.4, −0.17)", "valence_spin_splitting_meV": 0, "valence_spin_splitting_coefficient_α_eV_Å": "under 0.05", "conduction_spin_splitting_meV": 0}, "structure": {"cell": {"a": 9.894, "b": 8.835, "c": 14.152, "beta": 96.52}, "sites": [["C", "4a", 0, 0.0089, 0], ["C", "4a", 0.0009, 0.0811, 0.4194], ["C", "4a", 0.0563, 0.2231, 0.4277], ["C", "4a", 0.0575, 0.0399, 0.5892], ["C", "4a", 0.1137, 0.1827, 0.5981], ["C", "4a", 0.1145, 0.2876, 0.5181], ["C", "4a", 0.2629, 0.2455, 0.0372], ["C", "4a", 0.3054, 0.2992, 0.203], ["C", "4a", 0.328, 0.1032, 0.0538], ["C", "4a", 0.368, 0.1627, 0.2208], ["C", "4a", 0.3802, 0.0638, 0.1449], ["H", "4a", 0.0567, 0.0324, 0.151], ["H", "4a", 0.172, 0.3963, 0.9402], ["H", "4a", 0.2129, 0.4425, 0.1002], ["H", "4a", 0.2194, 0.2236, 0.8932], ["H", "4a", 0.2907, 0.3831, 0.2562], ["H", "4a", 0.3747, 0.0806, 0.4948], ["H", "4a", 0.4075, 0.1315, 0.2923], ["H", "4a", 0.4311, 0.0441, 0.6582], ["H", "4a", 0.4575, 0.4595, 0.8506], ["O", "4a", 0.0158, 0.2433, 0.265], ["O", "4a", 0.0815, 0.4447, 0.3429], ["O", "4a", 0.1597, 0.4185, 0.5248], ["O", "4a", 0.1738, 0.1324, 0.7573], ["O", "4a", 0.2177, 0.3555, 0.7062], ["O", "4a", 0.333, 0.017, 0.9759], ["O", "4a", 0.3797, 0.3093, 0.411], ["O", "4a", 0.447, 0.2582, 0.5581], ["N", "4a", 0.0512, 0.3097, 0.3402], ["N", "4a", 0.172, 0.2273, 0.6928], ["N", "4a", 0.2096, 0.2897, 0.9505], ["N", "4a", 0.2557, 0.3364, 0.113], ["N", "4a", 0.4385, 0.3452, 0.489]], "relaxed_in": "r²SCAN+rVV10", "starting_structure": "a measured one from the Crystallography Open Database"}, "ground_state": {"method": "r²SCAN+rVV10", "program": "dft", "energy_above_hull_meV_per_atom": 467, "magnetic_order": "none"}, "notes_on_the_results": {"notes": ["Without the coupling, neither edge is a threefold level that lies clear of the other bands, so no split-off energy is given.", "Spins at the valence edge: the band's two branches lie within 1 meV of each other. Near Γ they have no splitting that is linear in k, or one with a coefficient under 0.05 eV Å.", "Spins at the conduction edge: the band's two branches lie within 1 meV of each other. The edge is a valley away from the k-points at which time reversal makes them meet, so it has no linear coefficient.", "The remaining notes are on the crystal's structure and ground state.", "Its volume ends 8% smaller and its cell's a ends 7% shorter than in the measured structure from which it began. The calculation leaves out thermal and zero-point expansion.", "In our tests on crystals of molecules, so narrow a gap in r²SCAN+rVV10 was typically 25 to 40% narrower than HSE06's, which may itself be too narrow."]}, "run_times": {"this_property": ["r²SCAN single point, 2 runs (66 atoms): 15 s (72 k-points) and 18 s (16 k-points) on 16 vCPUs.", "r²SCAN single point with band energies, 3 runs (66 atoms, 16 k-points): from 29 s (bands at 29 k-points) to 56 s (bands at 51 k-points) on 16 vCPUs (Intel Xeon), summing to 2.0 min.", "r²SCAN+SOC single point with band energies (66 atoms, 16 k-points, with a search for the band edges over many further k-points): 4.7 min on 16 vCPUs (Intel Xeon).", "Together these used 1.9 vCPU-hours."]}}